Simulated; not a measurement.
{"formula": "Rb2CaHf3O8", "space_group": "R3m", "property": "effective masses", "method": {"name": "r²SCAN without spin–orbit coupling or phonons, as the bare bands' conductivity masses, averaged over each edge's carriers at 300 K", "program": "The DFT code and BoltzTraP2 26.3.1", "known_error": "We have no test on bands as narrow as its holes', whose masses depend strongly on the functional, and whose real carriers often hop as small polarons, while in our tests the electrons' masses of 12 semiconductors were 8% off HSE06's."}, "notes": ["A carrier's mass is the harmonic mean over directions.", "The distance to the next band is the least at one k-point, among the states within 0.1 eV of the edge.", "Coordinates of k are in the reciprocal axes of the conventional cell.", "The remaining notes are on the crystal's structure and ground state.", "The gap in r²SCAN is typically 20 to 30% too narrow, by our tests."], "values": {"electron_mass_mₑ": 0.58, "electron_masses_by_direction_mₑ": {"in the ab plane": 0.54, "along c": 0.68}, "electron_density_of_states_mass_mₑ": 0.57, "effective_density_of_conduction_states_at_300_K_per_cm3": 1.1e+19, "conduction_bottom_at": "Γ", "distance_to_the_next_conduction_band_eV": 0.46, "hole_mass_mₑ": 3.5, "hole_masses_by_direction_mₑ": {"in the ab plane": 2.6, "along c": 10}, "hole_density_of_states_mass_mₑ": 11, "effective_density_of_valence_states_at_300_K_per_cm3": 9.5e+20, "valence_top_at": "near k = (0.14, 0.43, 1)", "distance_to_the_next_valence_band_eV": 0.0}, "structure": {"cell": {"a": 6.53, "c": 20.364}, "sites": [["Rb", "3a", 0, 0, 0], ["Rb", "3a", 0, 0, 0.3523], ["Ca", "3a", 0, 0, 0.5177], ["Hf", "9b", 0.1654, 0.8346, 0.8334], ["O", "3a", 0, 0, 0.2184], ["O", "3a", 0, 0, 0.7815], ["O", "9b", 0.1575, 0.8425, 0.1186], ["O", "9b", 0.1857, 0.8143, 0.5536]], "relaxed_in": "r²SCAN", "starting_structure": "a calculated one from the Alexandria database"}, "ground_state": {"method": "r²SCAN", "program": "dft", "energy_above_hull_meV_per_atom": 66, "magnetic_order": "none"}, "run_times": {"this_property": ["r²SCAN single point with band energies, 2 runs (14 atoms, 50 k-points): 12 s (bands at 1 k-point) and 26 s (bands at 28 k-points) on 4 vCPUs (Intel Xeon).", "r²SCAN single point with band energies, 4 runs (14 atoms, 50 k-points): from 31 s (bands at 173 k-points) to 55 s (bands at 320 k-points) on 16 vCPUs (Intel Xeon), summing to 2.7 min.", "BoltzTraP2, band interpolation and Boltzmann transport (14 atoms, 6 bands, 419 irreducible k-points): 5 s on 4 vCPUs (AMD EPYC).", "Together these used 46 vCPU-minutes."]}}